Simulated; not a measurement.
{"reaction": "[Hf(OH)₆]²⁻ + C₂H₄O₂ ⇌ [Hf(C₂H₃O₂)(OH)₅]²⁻ + H₂O", "what": "Exchange of hydroxide, oxide or water for C₂H₄O₂, to give Hf(IV) with 1 × acetate, at a net charge of −2", "ligand": {"name": "acetate", "as_a_neutral_molecule": "C₂H₄O₂", "SMILES_without_its_movable_protons,_and_with_its_donors_numbered": "[O-:1]C(C)=[O:2]"}, "about": "An equilibrium in water at 25 °C and infinite dilution, of the sort that decides what wet etches, cleans and polishes dissolve and keep in solution. A complex here has one central atom, and is given in its lowest form found, with whatever number of bound waters that has. Ions and ligands are crossed to fill series, so many of these species would really precipitate, polymerise or react further, or form too slowly to be seen, and none of that is considered.", "series": ["Exchange of hydroxide, oxide or water for C₂H₄O₂, to give M(IV) with 1 × acetate, at a net charge of −2", "Exchange of hydroxide, oxide or water for L, with a charge of 0, to give Hf(IV) with 1 × L, at a net charge of −2", "Exchange of hydroxide, oxide or water for C₂H₄O₂, to give Hf(IV) with n × acetate, at a net charge of −2", "Exchange of hydroxide, oxide or water for C₂H₄O₂, to give Hf(IV) with 1 × acetate, at a net charge of q"], "method": {"solvent": "There are two models of the water, both inside a continuum. The fuller one gives each solute 12 explicit outer waters, beyond any that are bound to its centre. The other has no outer waters. The continuum has no hydrogen bonds, and hydrates small or highly charged ions too weakly, so without outer waters a reaction that neutralises charge is often too favourable by many powers of ten.", "structures": "The learned potential OrbMol-v2, with a cheap continuum and corrections from DFT, searched the number of bound waters, the donors, the protons' places, the shape and the conformation. The lowest forms were then relaxed in B3LYP-D4 by PySCF, in C-PCM water with SMD's radii, with def2-SVP on H to F, def2-TZVP on heavier atoms (less the main groups' f functions), and diffuse functions on N, chalcogens and halogens. They were ranked by their free energy in ωB97M-V, the main method, less 8 kJ/mol for each bound water, which is our estimate of its gain from outer waters. The lowest was given outer waters, as were any close second and any likely form with one or two more bound waters, which may last only among outer ones. The lowest of those was then taken, by that method and the potential's vibrations, or by DFT's own where those were in doubt. It's used in every method. The model with no outer waters uses the form from which that cluster was begun, which needn't be its own lowest. Except under its clusters, a species is described below as it is with no outer waters.", "outer_waters": "The learned potential searched about 250 arrangements of the outer waters on that form, and B3LYP-D4 relaxed the whole of the likeliest cluster in which the solute keeps its protons and ligands. Its vibrations are from one-sided differences of DFT's forces, less the potential's estimate of their anharmonic error. A solute X has the chemical potential of X(H₂O)₁₂, less that of (H₂O)₁₂ at a twelfth of the liquid's concentration. One minimum so stands for the liquid's many arrangements. Bound waters may come off as it relaxes, which leaves more than 12 outer ones, and those further ones are subtracted at water's own chemical potential. The solute's conformation isn't searched again among the waters, so it may keep an inner hydrogen bond that they would really open. A free ligand, or an ion with only water's ligands, usually has the mean of two or three independent searches. Any CCSD(T) value with outer waters is ωB97M-V's, plus what CCSD(T) changes in the reaction without them, in which each proton is for this counted as H₃O⁺ less H₂O. There is none if a species has another form among the waters.", "free_energies": "All methods share the terms for nuclear motion: a rigid rotor with B3LYP-D4's unscaled harmonic vibrations, from differences of its forces, with Grimme's free-rotor entropy for modes under about 100 cm⁻¹. Small imaginary wavenumbers, which waters' nearly free turns often give, count as real. The terms include the spin's multiplicity and the symmetry number, which for a complex and its clusters is that of its donors on the nearest ideal polyhedron, halved if it's chiral and its ligand isn't. A linear complex has the whole molecule's, if that is larger. Other forms, conformers and orbital degeneracy aren't counted. Solutes are at 1 mol/L, and water is the pure liquid.", "stand_ins": "So it searched again, with a closed-shell element standing in for the centre, for the forms and outer waters of [Hf(OH)₆]²⁻, and for the forms and outer waters of [Hf(C₂H₃O₂)(OH)₅]²⁻. DFT relaxed both results with the real element, and the second was taken if it was clearly lower or a new form.", "energies": "Final energies are single points by PySCF, in the def2-TZVPD basis with density fitting, in SMD's continuum of water at 25 °C, with SMD18's radii for Br and I and at least 2 Å for each metal. Elements past Kr have def2's scalar-relativistic core potentials, and there is no other relativity, no spin–orbit coupling and no counterpoise correction. The second continuum is C-PCM, with 1.2 times the van der Waals radii (1.32 Å for H, and at least 2.4 Å for metals) and no surface tensions. The values in a vacuum are on the same structures. There most ions with two or more negative charges don't bind their last electrons, which only the basis holds in. CCSD(T) is a composite estimate of its basis limit in a vacuum, with ωB97M-V's solvation energy added: Hartree–Fock in quadruple zeta, MP2's correlation extrapolated from triple and quadruple zeta (both by PySCF), and Psi4's DLPNO-CCSD(T) less its local MP2 in triple zeta, with its normal cut-offs, but for a tight one on pairs and looser ones on triples. The bases are jun-cc-pV(n+d)Z for H, B to F and Al to Cl, cc-pwCVnZ for the d block, and aug-cc-pwCVnZ less its highest diffuse shell for the heavier p block, with core potentials from Cu on. The d block's outer cores and the heavier p block's d shells are correlated, and other cores are frozen. On 14 small reactions of ours, the local approximation was 0.014 eV (0.6% of their mean size) from canonical CCSD(T) on average, and at most 0.04 eV (3%), and bound every complex a little too weakly.", "water": "With outer waters, a water molecule's chemical potential is the step from (H₂O)₁₂ to (H₂O)₁₃, by the means of about 16 searches of each. Without them, it's that of one molecule in the continuum, at 55.34 mol/L.", "properties": "Charges, spins and Wiberg's bond orders are of ωB97M-V's orbitals in SMD, in intrinsic atomic orbitals that are built on the free atoms' Hartree–Fock orbitals. The frontier levels are that calculation's too, where the lowest empty one is often a diffuse state, and the dipole is about the centre of mass.", "tests": "Of 464 species that were searched again with twice the starts, 13 came out over 14 kJ/mol lower with outer waters, which is 2.5 powers of ten in a constant, and 13 as much higher. The largest fall was 25 kJ/mol. Of 925 searches of outer waters on ions that had several, 1 ended over 25 kJ/mol above their middle one, or the lower of two. Such a stray is left out, but wouldn't be noticed in a complex with a ligand, which nearly always has only one. In 189 reactions with no outer waters, ωB97M-V/def2-QZVPPD was 2.9 kJ/mol from the main method on average (4.2% of their free energies' mean size). In 189 reactions with no outer waters, ωB97M-V by Psi4 was 0.9 kJ/mol from the main method on average (1.3% of their free energies' mean size).", "runs": "The runs below include those on rival forms, whose warnings needn't apply to the forms that are used."}, "doubts": ["Some of these results are doubtful; see the notes after them."], "results": [{"model": "with 12 outer waters", "equation": "[Hf(OH)₆]²⁻ + C₂H₄O₂ ⇌ [Hf(C₂H₃O₂)(OH)₅]²⁻ + H₂O", "known_error": "We found too few measured constants of this sort to check it. As a rough guide, this is the check of our binding constants. Against 553 binding constants that were measured, or follow from measured constants, ωB97M-V's values with 12 outer waters were 2.5 powers of ten off on average (50% of their mean size), with a mean error of +1.8.", "scatter": "Independent searches of one solute's outer waters scatter by about 6 kJ/mol, which here is a standard deviation of about 1.3 in the value.", "log₁₀ K of exchange": {"ωB97M-V": 7.0, "PBE0-D3(BJ)": 5.1, "r²SCAN-D4": 6.3, "CCSD(T)": 6.9}, "agreement": "The 4 methods agree in sign, and span 1.9, or 27% of ωB97M-V's value. They share the structures and the model of the water, whose errors aren't in that spread."}, {"model": "with no outer waters", "equation": "[Hf(OH)₆]²⁻ + C₂H₄O₂ ⇌ [Hf(C₂H₃O₂)(OH)₅]²⁻ + H₂O", "known_error": "We found too few measured constants of this sort to check it. As a rough guide, this is the check of our binding constants. Against 553 binding constants that were measured, or follow from measured constants, ωB97M-V's values with no outer waters were 9.3 powers of ten off on average (185% of their mean size), with a mean error of +9.3.", "log₁₀ K of exchange": {"ωB97M-V": 5.9, "PBE0-D3(BJ)": 5.4, "r²SCAN-D4": 6.4, "LC-ωPBE-D3(BJ)": 5.4, "CCSD(T)": 5.9}, "agreement": "The 5 methods agree in sign, and span 1.0, or 17% of ωB97M-V's value. They share the structures and the model of the water, whose errors aren't in that spread.", "in_another_continuum": {"ωB97M-V in C-PCM": 5.9}}], "free_energy's_parts_kJ_per_mol": {"ωB97M-V energy in a vacuum": -74.0, "ωB97M-V SMD solvation": 18.9, "B3LYP-D4 nuclear motion, with spin and symmetry": 21.2, "total with no outer waters": -33.9, "ωB97M-V change to the model with outer waters": -5.9, "total with 12 outer waters": -39.8}, "species": [{"species": "[Hf(OH)₆]²⁻", "spin": "singlet", "coordination_number": 6, "shape": "octahedral", "bonds_to_the_centre": [{"donor": "OH", "B3LYP-D4_lengths_Å": [2.108, 2.112, 2.114, 2.118, 2.126, 2.126], "ωB97M-V_bond_orders": [0.65, 0.64, 0.63, 0.62, 0.61, 0.61]}], "ωB97M-V_charges_e": {"Hf": 1.63, "OH, on average": -0.6}, "most_positive_proton": {"on": "O", "ωB97M-V_charge_e": 0.374, "B3LYP-D4_bond_length_Å": 0.967}, "ωB97M-V_levels_eV": {"highest filled": -9.742, "lowest empty": 0.902}, "ωB97M-V_dipole_D": 4.45, "ωB97M-V_SMD_solvation_energy_kJ_per_mol": -929.7, "CCSD_T1_diagnostic": 0.016, "B3LYP-D4_zero_point_energy_kJ_per_mol": 187.4, "B3LYP-D4_symmetric_stretch_of_the_bonds_to_the_centre_cm⁻¹": 537, "symmetry_number": 24, "searched": {"relaxations by the learned potential": 528, "constitutions ranked by DFT": 17, "forms that DFT began to relax": 11}, "its_clusters_with_outer_waters": [{"hydrogen_bonds_given_to_the_outer_waters": 6, "hydrogen_bonds_taken_from_them": 11, "ωB97M-V_charge_on_them_e": -0.8, "B3LYP-D4_bonds_to_the_centre_Å": {"OH": [2.093, 2.116, 2.118, 2.132, 2.136, 2.139]}, "ωB97M-V_chemical_potential_less_that_with_no_outer_waters_kJ_per_mol": -43.4}, {"hydrogen_bonds_given_to_the_outer_waters": 4, "hydrogen_bonds_taken_from_them": 11, "ωB97M-V_charge_on_them_e": -0.84, "B3LYP-D4_bonds_to_the_centre_Å": {"OH": [2.063, 2.105, 2.118, 2.138, 2.14, 2.162]}, "ωB97M-V_chemical_potential_less_that_with_no_outer_waters_kJ_per_mol": -56.5}, {"hydrogen_bonds_given_to_the_outer_waters": 4, "hydrogen_bonds_taken_from_them": 11, "ωB97M-V_charge_on_them_e": -0.83, "B3LYP-D4_bonds_to_the_centre_Å": {"OH": [2.102, 2.112, 2.114, 2.127, 2.134, 2.139]}, "ωB97M-V_chemical_potential_less_that_with_no_outer_waters_kJ_per_mol": -53.1}]}, {"species": "C₂H₄O₂", "spin": "singlet", "the_ligands'_movable_protons_are_on": {"carboxyl O": 1}, "most_positive_proton": {"on": "O", "ωB97M-V_charge_e": 0.427, "B3LYP-D4_bond_length_Å": 0.976}, "ωB97M-V_most_negative_donor's_charge_e": -0.61, "ωB97M-V_levels_eV": {"highest filled": -10.77, "lowest empty": 0.988}, "ωB97M-V_dipole_D": 2.73, "ωB97M-V_SMD_solvation_energy_kJ_per_mol": -27.4, "CCSD_T1_diagnostic": 0.0145, "B3LYP-D4_zero_point_energy_kJ_per_mol": 159.4, "symmetry_number": 1, "searched": {"relaxations by the learned potential": 132, "constitutions ranked by DFT": 1, "forms that DFT began to relax": 3}, "its_clusters_with_outer_waters": [{"hydrogen_bonds_given_to_the_outer_waters": 1, "hydrogen_bonds_taken_from_them": 2, "ωB97M-V_charge_on_them_e": 0.03, "ωB97M-V_chemical_potential_less_that_with_no_outer_waters_kJ_per_mol": 9.3}, {"hydrogen_bonds_given_to_the_outer_waters": 1, "hydrogen_bonds_taken_from_them": 3, "ωB97M-V_charge_on_them_e": -0.03, "ωB97M-V_chemical_potential_less_that_with_no_outer_waters_kJ_per_mol": 13.1}, {"hydrogen_bonds_given_to_the_outer_waters": 1, "hydrogen_bonds_taken_from_them": 2, "ωB97M-V_charge_on_them_e": 0.03, "ωB97M-V_chemical_potential_less_that_with_no_outer_waters_kJ_per_mol": 9.5}]}, {"species": "[Hf(C₂H₃O₂)(OH)₅]²⁻", "spin": "singlet", "coordination_number": 7, "shape": "distorted pentagonal bipyramidal", "opposite_each_other": ["OH and OH", "OH and OH", "OH and carboxyl O of C₂H₃O₂", "OH and carboxyl O of C₂H₃O₂"], "bonds_to_the_centre": [{"donor": "carboxyl O of C₂H₃O₂", "B3LYP-D4_lengths_Å": [2.414, 2.425], "ωB97M-V_bond_orders": [0.26, 0.26]}, {"donor": "OH", "B3LYP-D4_lengths_Å": [2.102, 2.103, 2.107, 2.113, 2.125], "ωB97M-V_bond_orders": [0.64, 0.64, 0.67, 0.65, 0.61]}], "ωB97M-V_charges_e": {"Hf": 1.62, "C₂H₃O₂": -0.65, "OH, on average": -0.59}, "most_positive_proton": {"on": "O", "ωB97M-V_charge_e": 0.374, "B3LYP-D4_bond_length_Å": 0.966}, "ωB97M-V_levels_eV": {"highest filled": -9.858, "lowest empty": 0.929}, "ωB97M-V_dipole_D": 8.19, "ωB97M-V_SMD_solvation_energy_kJ_per_mol": -907.5, "CCSD_T1_diagnostic": 0.0166, "B3LYP-D4_zero_point_energy_kJ_per_mol": 293.4, "symmetry_number": 2, "searched": {"relaxations by the learned potential": 704, "constitutions ranked by DFT": 46, "forms that DFT began to relax": 14}, "other_forms": [{"form": "[Hf(C₂H₃O₂)(OH)₅]²⁻", "spin": "singlet", "shape": "octahedral", "donors": {"carboxyl O of C₂H₃O₂": 1, "OH": 5}, "free_energy_above_it_with_no_outer_waters_kJ_per_mol": {"ωB97M-V": -2.3, "PBE0-D3(BJ)": -8.1, "r²SCAN-D4": -1.1, "LC-ωPBE-D3(BJ)": -5.7}}, {"form": "[Hf(C₂H₃O₂)(OH)₅(H₂O)]²⁻", "spin": "singlet", "shape": "pentagonal bipyramidal", "donors": {"carboxyl O of C₂H₃O₂": 1, "OH": 5, "H₂O": 1}, "free_energy_above_it_with_no_outer_waters_kJ_per_mol": {"ωB97M-V": 26.8, "PBE0-D3(BJ)": 24.1, "r²SCAN-D4": 20.8, "LC-ωPBE-D3(BJ)": 29.5}}], "B3LYP-D4_harmonic_wavenumbers_cm⁻¹": "48 57 71 102 111 133 157 162 167 179 181 194 209 217 220 269 321 333 369 410 413 422 437 470 498 512 529 573 618 620 650 686 966 1015 1047 1349 1398 1424 1500 1547 3042 3127 3164 3817 3820 3833 3834 3836", "B3LYP-D4_atoms_Å": "Hf 0.000 0.000 0.000; O 0.620 1.819 -1.478; C 1.348 2.387 -0.609; C 2.040 3.687 -0.914; O 1.456 1.850 0.537; H 2.973 3.778 -0.342; H 2.234 3.786 -1.990; H 1.371 4.510 -0.608; O -1.456 1.356 0.678; O 0.705 -0.447 1.954; O -1.020 -1.787 0.453; O -1.114 -0.315 -1.768; O 1.759 -0.833 -0.797; H -1.231 1.947 1.409; H 1.328 0.222 2.269; H -0.790 -2.101 1.338; H -1.653 -1.117 -1.764; H 1.930 -0.722 -1.742", "forms_compared_with_outer_waters": {"about": "Each is from its own search, and as DFT left it. Their free energies are by ωB97M-V and the learned potential's vibrations, and are unsure by about 10 kJ/mol. ", "forms": [{"form": "[Hf(C₂H₃O₂)(OH)₅]²⁻", "spin": "singlet", "shape": "pentagonal bipyramidal", "donors": {"carboxyl O of C₂H₃O₂": 2, "OH": 5}, "free_energy_kJ_per_mol": 0}, {"form": "[Hf(C₂H₃O₂)(OH)₅]²⁻", "spin": "singlet", "shape": "octahedral", "donors": {"carboxyl O of C₂H₃O₂": 1, "OH": 5}, "free_energy_kJ_per_mol": 34}]}, "its_clusters_with_outer_waters": [{"hydrogen_bonds_given_to_the_outer_waters": 2, "hydrogen_bonds_taken_from_them": 11, "ωB97M-V_charge_on_them_e": -0.87, "B3LYP-D4_bonds_to_the_centre_Å": {"carboxyl O of C₂H₃O₂": [2.344, 2.383], "OH": [2.109, 2.112, 2.125, 2.126, 2.128]}, "ωB97M-V_chemical_potential_less_that_with_no_outer_waters_kJ_per_mol": -55.2}], "the_first_cluster's_B3LYP-D4_atoms_Å": "Hf 0.000 0.000 0.000; O 0.984 1.343 -1.651; C 1.620 2.076 -0.823; C 2.413 3.252 -1.303; O 1.522 1.788 0.406; H 1.707 4.073 -1.511; H 3.130 3.585 -0.542; H 2.927 3.008 -2.243; O -1.424 1.560 0.001; O 0.151 0.083 2.118; O -1.243 -1.598 0.650; O -0.703 -0.796 -1.844; O 1.765 -1.142 -0.168; H -1.676 1.838 0.895; H 0.712 0.817 2.408; H -1.099 -1.811 1.583; H -1.140 -1.659 -1.776; H 2.067 -1.285 -1.079; O -1.689 -3.591 -1.042; H -1.491 -2.927 -0.323; H -0.844 -4.026 -1.224; O 1.251 -2.088 3.333; H 0.811 -1.296 2.925; H 1.290 -2.730 2.593; O -1.377 3.861 -1.494; H -1.374 3.042 -0.937; H -1.078 3.540 -2.365; O -3.871 1.193 -1.086; H -2.970 1.401 -0.718; H -4.109 0.398 -0.567; O -2.422 0.529 -3.413; H -3.071 0.808 -2.730; H -1.765 0.007 -2.872; O 1.433 -3.591 0.931; H 0.537 -3.879 0.700; H 1.536 -2.711 0.475; O -2.418 0.497 3.058; H -1.495 0.343 2.736; H -2.982 0.073 2.383; O 3.576 -0.951 1.867; H 2.993 -0.977 1.066; H 2.987 -1.304 2.560; O -0.382 2.345 -3.813; H -1.183 1.771 -3.740; H 0.188 2.027 -3.076; O 1.159 0.509 -5.394; H 1.293 -0.168 -4.693; H 0.617 1.196 -4.953; O -3.821 -0.884 0.840; H -4.339 -1.678 1.037; H -2.884 -1.203 0.706; O 1.474 -1.348 -3.306; H 1.385 -2.266 -3.601; H 0.642 -1.162 -2.780"}], "notes_on_the_results": {"doubts": ["[Hf(OH)₆]²⁻: In a cluster with outer waters: It has an imaginary wavenumber of 114i cm⁻¹, which was counted as real, so it may not be a minimum."]}, "run_times": ["a search by a learned potential (OrbMol-v2, with a cheap continuum), with single points by B3LYP-D4 in C-PCM water in PySCF, 3 runs (3 to 13 atoms): 18 to 132 s each on 8 vCPUs (AMD EPYC).", "relaxation of the likeliest forms by B3LYP-D4 in C-PCM water, in PySCF, 5 runs (13 to 21 atoms): 139 to 541 s each on 8 vCPUs (AMD EPYC).", "a search by a learned potential (OrbMol-v2, with a cheap continuum), with single points and forces by B3LYP-D4 in C-PCM water in PySCF, 3 runs (19 to 24 atoms): 246 to 414 s each on 8 vCPUs (AMD EPYC, Intel Xeon).", "a search by a learned potential (OrbMol-v2, with a cheap continuum and a closed-shell stand-in for the centre), with single points by B3LYP-D4 in C-PCM water in PySCF (13 atoms): 66 s on 8 vCPUs (Intel Xeon).", "a search by a learned potential (OrbMol-v2, with a cheap continuum and a closed-shell stand-in for the centre), with single points and forces by B3LYP-D4 in C-PCM water in PySCF, 3 runs (19 to 24 atoms): 197 to 545 s each on 8 vCPUs (AMD EPYC).", "relaxation of the likeliest forms by B3LYP-D4 in C-PCM water, in PySCF, 2 runs (3 to 8 atoms): 17 to 38 s each on 4 vCPUs (AMD EPYC).", "vibrations by B3LYP-D4 in C-PCM water, in PySCF, 2 runs (3 to 8 atoms): 5 to 56 s each on 4 vCPUs (AMD EPYC).", "def2-TZVPD single points in PySCF, in four functionals in SMD water, and in ωB97M-V also in C-PCM and a vacuum, 13 runs (3 to 21 atoms): 11 to 751 s each on 4 vCPUs (AMD EPYC, Intel Xeon).", "vibrations by B3LYP-D4 in C-PCM water, in PySCF, 4 runs (13 to 21 atoms): 157 to 691 s each on 16 vCPUs (AMD EPYC, Intel Xeon).", "a search for forms with more bound waters by a learned potential (OrbMol-v2, with a cheap continuum), with single points by B3LYP-D4 in C-PCM water in PySCF, 2 runs (19 to 24 atoms): 61 to 104 s each on 8 vCPUs (AMD EPYC, Intel Xeon).", "a search of outer waters by a learned potential (OrbMol-v2, with a cheap continuum), 8 runs (44 to 54 atoms): 453 to 1,414 s each on 32 vCPUs (AMD EPYC, Intel Xeon).", "relaxation with outer waters by B3LYP-D4 in C-PCM water, in PySCF, 13 runs (44 to 54 atoms): 288 to 1,627 s each on 16 vCPUs (AMD EPYC).", "a search of outer waters by a learned potential (OrbMol-v2, with a cheap continuum), with a closed-shell stand-in for the centre, 5 runs (49 to 54 atoms): 694 to 1,570 s each on 32 vCPUs (AMD EPYC, Intel Xeon).", "vibrations with outer waters by B3LYP-D4 in C-PCM water, in PySCF, 11 runs (44 to 54 atoms): 1,106 to 2,661 s each on 32 vCPUs (AMD EPYC, Intel Xeon).", "def2-TZVPD single points in PySCF, in three functionals in SMD water, 3 runs (49 atoms): 899 to 951 s each on 16 vCPUs (AMD EPYC, Intel Xeon).", "def2-TZVPD single points in PySCF, in three functionals in SMD water, 3 runs (44 atoms): 1,020 to 1,484 s each on 8 vCPUs (AMD EPYC, Intel Xeon).", "def2-TZVPD single points in PySCF, in three functionals in SMD water, 2 runs (54 atoms): 766 to 804 s each on 32 vCPUs (AMD EPYC)."]}